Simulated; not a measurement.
{"formula": "Sc2MgPt2", "space_group": "P4/mbm", "property": "electric field gradients and quadrupole couplings", "method": {"name": "r²SCAN", "program": "dft", "known_error": "These runs use's own PAW data, which differ from the ground state's."}, "notes": ["The gradients are for atoms at rest. Vzz is the tensor's principal value of largest size. A coupling is the size of eQVzz/h, for the isotope's tabulated quadrupole moment Q (Stone, IAEA, INDC(NDS)-0833, 2021).", "Spin–orbit coupling is left out, which can move the gradients at and beside Pt. In our tests it moved some heavy elements' by next to nothing, and Bi's in Bi₂Se₃ by over half.", "We haven't compared a gradient at Pt with measurement, so the known error doesn't cover it."], "caution": "Some of these results are doubtful; see the notes after them.", "structure": {"cell": {"a": 7.432, "c": 3.447}, "sites": [["Sc", "4g", 0.1586, 0.6586, 0], ["Mg", "2b", 0, 0, 0.5], ["Pt", "4h", 0.3602, 0.8602, 0.5]], "relaxed_in": "r²SCAN", "starting_structure": "a calculated one from the Open Quantum Materials Database"}, "values": {"sites": {"Sc": {"Vzz_1e21_V_per_m2": 2.99, "asymmetry": 0.16, "isotope": "45Sc", "quadrupole_coupling_size_MHz": 15.9, "highest_NQR_line_MHz": 3.4}, "Mg": {"Vzz_1e21_V_per_m2": 2.12, "asymmetry": 0.0, "isotope": "25Mg", "quadrupole_coupling_size_MHz": 10.2, "highest_NQR_line_MHz": 3.07}, "Pt": {"Vzz_1e21_V_per_m2": 12.9, "asymmetry": 0.31, "Vzz_axis": "along c"}}}, "ground_state": {"method": "r²SCAN", "program": "dft", "energy_above_hull_meV_per_atom": 19, "magnetic_order": "none"}, "notes_on_the_results": {"notes": ["By Löwdin's projections in the DFT code, Pt's d orbitals hold 9.14 electrons, and dxy + dx²−y² − (dxz + dyz)/2 − dz² is +0.01, with z along the axis of Vzz. These counts move charge from anions to cations, so they compare only between sites with like neighbours, and to about 0.03 electron. A positive imbalance makes Vzz more positive, but uneven p orbitals, which aren't counted, often outweigh it.", "The gradient at Pt is what is left of large parts that cancel.", "At Sc and Mg, a coarser mesh of k-points may change the gradient by up to a quarter, or by 0.04 × 10²¹ V/m² where it is small."]}, "run_times": {"this_property": ["r²SCAN single point with electric field gradients (10 atoms, 2,106 k-points): 55 s on 4 vCPUs (Intel Xeon).", "r²SCAN single point with electric field gradients on a coarser k-mesh as a check (10 atoms, 980 k-points): 24 s on 4 vCPUs (Intel Xeon).", "r²SCAN single point (10 atoms, 450 k-points): 23 s on 4 vCPUs (AMD EPYC).", "Together these used 6.8 vCPU-minutes."]}}